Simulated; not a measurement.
{"formula": "Ru2VGe", "space_group": "Fm-3m", "property": "relaxed structure and ground state", "method": {"name": "PBE", "program": "VASP 6.6.1", "in_general": "The crystal is relaxed with density functional theory in VASP, a plane-wave PAW code, using PBE, a GGA functional, with spin. DFT starts from a learned potential's guess (PET-MAD or PET-OMat) where that lies near the starting structure, and from the starting structure too where the guess goes far. A few collinear magnetic orders are tried wherever a moment survives, and the relaxation keeps the starting symmetry unless such an order lowers it. All this is at 0 K, for perfectly ordered crystals, without zero-point energy, spin–orbit coupling, a Hubbard U or long-range dispersion forces. VASP gives the energies, forces and stresses, and our own optimiser moves the atoms and the cell, with the stress corrected for the finite cutoff."}, "caution": "Some of these results are doubtful; see the notes after them.", "structure": {"cell": {"a": 6.027}, "sites": [["Ru", "8c", 0.25, 0.25, 0.25], ["V", "4a", 0, 0, 0], ["Ge", "4b", 0.5, 0.5, 0.5]], "relaxed_in": "PBE", "starting_structure": "a calculated one from the Materials Project", "before_relaxation": {"space_group": "Fm-3m", "cell": {"a": 5.99}, "sites": [["Ru", "8c", 0.25, 0.25, 0.25], ["V", "4a", 0, 0, 0], ["Ge", "4b", 0.5, 0.5, 0.5]]}}, "values": {"volume_Å3_per_atom": 13.68, "density_g_per_cm3": 9.88, "formation_energy_eV_per_atom": -0.34, "band_gap_eV": 0.0, "magnetic_order": "ferromagnetic", "net_spin_moment_μB_per_formula_unit": 1.0, "largest_atomic_spin_moment_μB": 0.97}, "notes_on_the_results": {"notes": ["Relaxed Ru₂VGe: space group Fm-3m, 4 atoms in the primitive cell, 13.68 Å³ per atom, 9.88 g/cm³", "Neighbours: Ru has 4 V at 2.61 Å, 4 Ge at 2.61 Å and 6 Ru at 3.01 Å. V has 8 Ru at 2.61 Å and 6 Ge at 3.01 Å. Ge has 8 Ru at 2.61 Å and 6 V at 3.01 Å.", "Formation energy: −0.340 eV per atom, from hcp Ru (space group P6_3/mmc), bcc V (space group Im-3m) and Ge (space group Fd-3m).", "Magnetism: undecided, since the lowest states are too close to rank with confidence. One has opposed spins and no net moment, and the results here are for another, which is ferromagnetic, with a net moment of 1.00 μB per formula unit (μ₀M = 0.213 T). The moments within atomic spheres, whose radii are about 0.4 of each atom's shortest bond and so grow with it, are Ru −0.05, V 0.97 μB.", "This is the lowest state found from six collinear starts. On the structure relaxed from parallel spins, rougher runs with fewer k-points give the states these energies in meV per V, by the share of V–V pairs that are opposed: 2/3 at 4.26 Å and none at 6.03 Å, −0.1; parallel, 0; 1/4 at 4.26 Å and half at 6.03 Å, +11.9; 2/3 at 4.26 Å and 1/3 at 6.03 Å, +19.1. With each relaxed and with the full k-points, the best other state lies 1.5 meV per V higher. The list leaves out further states, from +26 up.", "Band gap (PBE): none, so it is a metal. The density of states at the Fermi level, averaged over about 0.1 eV, is 0.72 per eV per atom. Its spin polarisation is 99%, in favour of the majority spin. It is on the verge of being a half-metal, and isn't counted as one: the minority spin has a gap of 0.09 eV, with the Fermi level within 0.05 eV of its lower edge."]}, "run_times": {"this_calculation": ["The learned potential PET-OMat, first guess at the structure, which DFT may not use (4 atoms): 8 s on 4 vCPUs (Intel Xeon).", "VASP, PBE single point, 7 runs: from 14 s (4 atoms, 5×5×5 k-mesh, spin-polarised, light settings) to 3.8 min (8 atoms, 1,000 k-points, spin-polarised) on 16 vCPUs, summing to 6.8 min.", "VASP, PBE single point, 2 runs (16 atoms, 128 k-points, spin-polarised, light settings): 1.9 to 2.2 min each on 32 vCPUs.", "The learned potential PET-OMat, finite-difference Hessian to precondition DFT's relaxation, 3 runs: from 5 s (8 atoms) to 9 s (4 atoms) on 4 vCPUs (AMD EPYC), summing to 21 s.", "VASP, PBE relaxation, 3 runs (spin-polarised): from 58 s (4 atoms, 7×7×7 k-mesh, 2 steps) to 5.8 min (8 atoms, 1,000 k-points, 3 steps) on 16 vCPUs, summing to 7.8 min.", "VASP, PBE single point with band energies (4 atoms, 2,000 k-points, bands at 91 k-points, spin-polarised): 71 s on 16 vCPUs (AMD EPYC).", "Together these used 6.4 vCPU-hours."]}}